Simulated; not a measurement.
{"formula": "MoNi9Zn2", "space_group": "P4/mmm", "property": "plasma frequency and Fermi velocity", "method": {"name": "r²SCAN", "program": "The DFT code and BoltzTraP2 26.3.1", "known_error": "In our tests on 28 metals, its plasma frequencies missed the measured ones by 13% in the median and were mostly too high, most of all in the magnets Fe and FeSn, at 1.7 and 2.6 times the measured."}, "notes": ["BoltzTraP2 interpolated the bands from 1273 irreducible k-points. The sums over the Fermi surface are at 300 K, without spin–orbit coupling. The plasma frequency is Drude's, unscreened. All electrons are taken to have one mean free path λ, which isn't calculated. Correlations that make electrons heavier are left out.", "These are the figures of the magnetic order that is given, and can change much with that order.", "The remaining notes are on the crystal's structure and ground state.", "r²SCAN can give a metal moments that are too large, or that the real one lacks, and can choose the wrong order."], "caution": "The crystal's structure or ground state is in some doubt; see the notes after the results.", "structure": {"cell": {"a": 3.557, "c": 10.6}, "sites": [["Mo", "1a", 0, 0, 0], ["Ni", "1c", 0.5, 0.5, 0], ["Ni", "2e", 0, 0.5, 0.5], ["Ni", "2h", 0.5, 0.5, 0.3348], ["Ni", "4i", 0, 0.5, 0.1669], ["Zn", "2g", 0, 0, 0.3365]], "relaxed_in": "r²SCAN", "starting_structure": "a calculated one from the Alexandria database"}, "values": {"plasma_frequency_eV": 2.48, "rms_fermi_velocity_1e5_m_per_s": 2.33, "resistivity_times_mean_free_path_1e-16_ohm_m2": 21.9, "lowest_plasma_frequency_eV": 1.11, "highest_plasma_frequency_eV": 2.93, "resistivity_times_mean_free_path_along_best_axis_1e-16_ohm_m2": 15.3, "resistivity_times_mean_free_path_along_worst_axis_1e-16_ohm_m2": 157}, "ground_state": {"method": "r²SCAN", "program": "dft", "energy_above_hull_meV_per_atom": 5, "magnetic_order": "antiferromagnetic", "kind_of_order_is_decided_in_this_method": false}, "notes_on_the_results": {"notes": ["The plasma frequency is 2.93 eV in the ab plane and 1.11 along c, with a root mean square of 2.48. On their own k-mesh, these sums have 0.49 states per eV and atom at the Fermi level.", "The resistivity times λ is 15.3 × 10⁻¹⁶ Ω m² in the ab plane and 157 along c, with a harmonic mean of 21.9.", "The remaining notes are on the crystal's structure and ground state.", "The magnetic order is undecided, since the lowest states are too close to rank with confidence."]}, "run_times": {"this_property": ["r²SCAN single point with band energies, 20 runs (24 atoms, 392 k-points, spin-polarised): from 55 s (bands at 45 k-points) to 2.2 min (bands at 160 k-points) on 16 vCPUs (AMD EPYC), summing to 36 min.", "BoltzTraP2, band interpolation and Boltzmann transport, 5 runs (24 atoms): from 7 s (38 bands, 200 irreducible k-points) to 22 s (38 bands, 1,273 irreducible k-points) on 4 vCPUs (AMD EPYC), summing to 56 s.", "Together these used 9.6 vCPU-hours."]}}